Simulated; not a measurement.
{"property": "XPS core-level shifts at a defect", "host": "Hf₀.₅Zr₀.₅O₂ in hafnia's polar orthorhombic form, with Hf and Zr in alternate (001) planes", "formula": "HfZrO4", "space_group": "Pc", "defect": "Y on a site of Hf", "symbol": "Y_Hf(-1)", "charge": -1, "series": ["Core-level shifts of the host's atoms around a guest on a site of Hf in Hf₀.₅Zr₀.₅O₂ in hafnia's polar orthorhombic form, with Hf and Zr in alternate (001) planes"], "method": "Every value is calculated by DFT, and not measured, in the plane-wave PAW program VASP 6.6.1. The cell has 144 sites, on a lattice from r²SCAN in our DFT code, with one mean-value k-point, a cutoff of 410 eV and the PAW files Hf_sv_GW, O, Y_sv and Zr_sv. The start is the lowest state of this charge in an earlier search of many sites, shapes and spins, in r²SCAN and HSE06. Its relaxation is in the meta-GGA r²SCAN, as a closed shell. That state's bonds, charges and core levels are used to choose at most three atoms, within 5.5 Å of the defect. On that structure, r²SCAN, the screened hybrid HSE06 and the GGA PBEsol give each one's binding energy as the difference of two total energies (ΔSCF), without and with a whole core hole. Its electron leaves the cell, the valence electrons relax, and the atoms and the other core electrons are held. The hole has no spin, and there is no spin–orbit coupling. Such an energy holds a constant of the PAW file, so only its shift is given, from a reference in the same supercell. Our own code aligns each cell with the perfect one by its far atoms' core levels, and takes out the potential of a charged defect's images, as Kumagai and Oba's point charges (Phys. Rev. B 89, 195205) in the crystal's calculated static permittivity. Bader charges are from critic2, with the smooth valence density summed in the whole density's basins, so they can differ from all-electron ones. The warm-ups start from neutral atoms' density, which in a charged cell draws a harmless warning from VASP's mixer (BRMIX).", "definitions": "A positive shift is to a higher binding energy. It's that between two peaks of one sample, with one Fermi level, in the limit of few defects. A defect that moves the Fermi level also moves all the peaks together, which isn't counted. A charged defect's own potential is counted, with no screening by free carriers or by a nearby defect of the other sign. The initial-state part is from the Kohn–Sham core level in the ground state, and the screening part is the rest, which is negative where the electrons screen the hole better than at the reference. The final state is the one that an SCF with a closed shell reached, and there are no satellites, widths or intensities. Few atoms lie beside a dilute defect, so a shift doesn't show that its peak could be seen. A small v is a vacancy.", "lab_check": "This method missed its lab check, whose mark was a mean miss of 25%. On 36 shifts of a host's atom with one or two known bonds changed, r²SCAN's mean miss was 0.63 eV, or 56% of the measured shifts' mean size (59% in HSE06 and 52% in PBEsol). Of the 34 that were measured at 0.3 eV or more, it gave 33 the right sign and 1 almost no shift, but it gave the smaller shift of Si–H in silicon the wrong sign. All are lines of O, C, Si, Ge or As, so no metal's line was checked, and none was measured at a lone defect in a bulk crystal. They are of the same bond at a surface, at an interface or in a film, where its strain, screening and charge differ. Our shift was too large in 13 of the 14 where our defect was charged (mostly O–H), and too small in 15 of the 22 where it was neutral. On 6 shifts between two forms of a guest, mostly in heavily doped or implanted samples, r²SCAN's mean miss was 2.55 eV (89%), with every sign right. Most of that miss is from two shifts in SiO₂ between forms of opposite charge, which it made about 2.5 times too large.", "known_error": "In our tests in r²SCAN, a cell about twice as large moved 35 shifts at 16 charged defects by a mean 0.02 eV (1.5% of their mean size) and at most 0.08, and 12 shifts at 6 neutral ones by a mean 0.04 eV (6%) and at most 0.15, at a deep defect in silicon. A cutoff of 600 eV with harder PAW files for the light elements moved 20 shifts by a mean 0.01 eV (0.7%). Like atoms' core levels in the perfect cells differ by up to 0.04 eV, and mostly by under 0.01, so a shift of under 0.1 eV means little. Searching 61 defects again, with three times the random moves, found a lower state at 7 of their 183 stable charges (4%).", "notes": ["Y's own line isn't given, as this defect is the reference for Y's other forms in this crystal.", "In our tests on a few gas molecules, this PAW file for Hf, with its frozen core, made Hf 4f shifts from the HfO₂ molecule's line about 0.3 eV (19%) larger than all-electron ΔSCF's in PySCF."], "lines": [{"line": "O 1s", "atom": "O2", "which": "the O whose bonds the defect changes most, or one of several such, which is on or near a site of its own, 2.2 Å from the nearest part of the defect", "neighbours_in_r²SCAN": "1 Zr at 2.06 Å, 1 Hf at 2.07 Å and 1 Y at 2.16 Å", "Bader_charge_in_r²SCAN_e": -1.34, "against": "the line of O on the same kind of site in the perfect crystal", "shift_eV": {"r²SCAN": -0.41, "HSE06": -0.42, "PBEsol": -0.39}, "shift_from_the_mean_line_of_all_its_sites_eV": {"r²SCAN": -0.63, "HSE06": -0.66, "PBEsol": -0.61}, "agreement_between_methods": "The three methods agree on the sign. They span 0.03 eV, or 7% of their mean size.", "parts_in_r²SCAN_eV": {"initial_state": -0.45, "screening": 0.04}, "alignment_and_images_included_in_r²SCAN_eV": -0.18, "reference_sites_in_r²SCAN": [{"share": 0.25, "neighbours": "2 Hf at 2.12 to 2.24 Å and 2 Zr at 2.15 to 2.26 Å", "Bader_charge_e": -1.34, "shift_from_the_mean_eV": 0.21}, {"share": 0.25, "neighbours": "2 Hf at 2.13 to 2.25 Å and 2 Zr at 2.13 to 2.26 Å", "Bader_charge_e": -1.34, "shift_from_the_mean_eV": 0.23}, {"is_this_atom's": true, "share": 0.25, "neighbours": "2 Hf at 2.04 to 2.13 Å and 1 Zr at 2.17 Å", "Bader_charge_e": -1.32, "shift_from_the_mean_eV": -0.22}, {"share": 0.25, "neighbours": "2 Zr at 2.04 to 2.16 Å and 1 Hf at 2.13 Å", "Bader_charge_e": -1.32, "shift_from_the_mean_eV": -0.22}]}, {"line": "Zr 3d", "atom": "Zr17", "which": "of the Zr at and around the defect, the one with the largest initial-state shift, which is on or near a site of its own, 3.7 Å from the nearest part of the defect", "neighbours_in_r²SCAN": "7 O at 2.04 to 2.31 Å", "Bader_charge_in_r²SCAN_e": 2.66, "against": "the line of Zr in the perfect crystal", "shift_eV": {"r²SCAN": -0.25, "HSE06": -0.26, "PBEsol": -0.24}, "agreement_between_methods": "The three methods agree on the sign. They span 0.02 eV, or 8% of their mean size.", "parts_in_r²SCAN_eV": {"initial_state": -0.26, "screening": 0.01}, "alignment_and_images_included_in_r²SCAN_eV": -0.17, "reference_sites_in_r²SCAN": [{"neighbours": "7 O at 2.04 to 2.26 Å", "Bader_charge_e": 2.67}]}, {"line": "Hf 4f", "atom": "Hf18", "which": "of the Hf at and around the defect, the one with the largest initial-state shift, which is on or near a site of its own, 3.8 Å from the nearest part of the defect", "neighbours_in_r²SCAN": "7 O at 2.00 to 2.27 Å", "Bader_charge_in_r²SCAN_e": 2.64, "against": "the line of Hf in the perfect crystal", "shift_eV": {"r²SCAN": -0.21, "HSE06": -0.22, "PBEsol": -0.21}, "agreement_between_methods": "The three methods agree on the sign. They span 0.01 eV, or 5% of their mean size.", "parts_in_r²SCAN_eV": {"initial_state": -0.21, "screening": 0.0}, "alignment_and_images_included_in_r²SCAN_eV": -0.17, "reference_sites_in_r²SCAN": [{"neighbours": "7 O at 2.04 to 2.25 Å", "Bader_charge_e": 2.66}]}], "structure_in_r²SCAN": {"shape": "One Y lies on a 7-fold site of Hf, with 7 O at 2.16 to 2.35 Å.", "largest_force_eV_per_Å": 0.03, "triplet_above_the_closed_shell_at_this_structure_and_k_point_eV": 4.61, "nearest_and_most_shifted_atoms": {"columns": "atom, x, y and z (Å from the defect's middle), Bader charge (e), and initial-state shift (eV; Hf 4f, O 1s and Zr 3d) from its own site in the perfect crystal, or for one of the defect's own atoms from its reference", "rows": ["Y1 0.000 0.000 0.000 +2.24 –", "O2 -0.917 1.779 -0.814 -1.34 -0.45", "O3 -1.422 -1.084 1.314 -1.35 -0.37", "O4 1.836 1.052 -0.811 -1.33 -0.37", "O5 0.600 0.997 1.953 -1.33 -0.34", "O6 1.167 -1.467 -1.319 -1.36 -0.41", "O7 1.322 -1.433 1.304 -1.34 -0.34", "O8 -1.615 -1.086 -1.312 -1.35 -0.26", "O9 -2.051 1.656 1.751 -1.34 -0.09", "Zr10 2.337 -0.015 2.539 +2.66 -0.22", "Zr11 2.344 -0.016 -2.557 +2.67 -0.21", "O12 0.559 0.978 -3.299 -1.32 -0.15", "Zr13 -0.284 -2.375 -2.546 +2.67 -0.16", "Zr14 -0.296 -2.390 2.534 +2.66 -0.16", "Hf15 -2.608 -2.388 -0.003 +2.65 -0.17", "Hf16 2.664 -2.358 -0.026 +2.65 -0.19", "Zr17 -0.301 2.677 -2.562 +2.66 -0.26", "Hf18 2.678 2.683 -0.026 +2.64 -0.21"]}, "primitive_cell_Å": ["0.0000 5.0511 0.0000", "-0.0077 0.0000 5.0781", "5.2654 0.0000 -0.0080"], "supercell_matrix": [[-2, 1, -1], [1, -2, -1], [-1, -2, 1]], "nearest_image_Å": 12.5}, "run_times": ["r²SCAN relaxation in VASP, with core levels and a triplet's single point (144 atoms): 928 s on 16 vCPUs (AMD EPYC).", "r²SCAN relaxation of the perfect cell in VASP, with core levels (144 atoms): 748 s on 16 vCPUs (AMD EPYC).", "r²SCAN single point in VASP, and its Bader charges in critic2, 2 runs (144 atoms): 177 to 243 s each on 16 vCPUs (AMD EPYC, Intel Xeon).", "r²SCAN single points without a core hole and with each, in VASP, from a semilocal warm-up, 4 runs (144 atoms): 438 to 1,071 s each on 16 vCPUs (AMD EPYC, Intel Xeon).", "HSE06 single point without a core hole, in VASP, from a semilocal warm-up, 2 runs (144 atoms): 1,276 to 1,587 s each on 16 vCPUs (AMD EPYC).", "HSE06 single point with a core hole, in VASP, from a semilocal warm-up, 9 runs (144 atoms): 953 to 1,782 s each on 16 vCPUs (AMD EPYC, Intel Xeon).", "PBEsol single points without a core hole and with each, in VASP, from a semilocal warm-up, 4 runs (144 atoms): 208 to 651 s each on 16 vCPUs (AMD EPYC).", "PBEsol single point without a core hole, in VASP, from a semilocal warm-up (144 atoms): 122 s on 16 vCPUs (AMD EPYC)."]}